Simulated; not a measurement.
{"formula": "InGa2Se4", "space_group": "P-42m", "property": "relaxed structure and formation energy", "method": {"name": "r²SCAN+rVV10", "program": "dft"}, "notes": ["A learned potential took the relaxation's first steps, and DFT finished it. No distortion of lower symmetry was looked for, except any that an order of spins or orbitals brings, so the crystal may be unstable against one.", "The hull is built from a list of measured and predicted phases of these elements, in the same method. Most of those were relaxed by a learned potential and then loosely by DFT, which in a few left the potential's cell as it was.", "The states at the Fermi level are averaged over about 0.1 eV.", "The formation energy is relative to fcc In, α-Ga and trigonal Se.", "Our list of phases has no other structure of this formula, so none was compared."], "caution": "Some of these results are doubtful; see the notes after them.", "values": {"formation_energy_eV_per_atom": -0.55, "energy_above_hull_meV_per_atom": 139, "cohesive_energy_eV_per_atom": 3.34, "band_gap_eV": 0.0, "states_at_fermi_level_per_eV_per_atom": 0.33, "unenhanced_sommerfeld_coefficient_mJ_per_K2_per_mol_of_atoms": 0.78, "density_g_per_cm3": 4.97, "volume_Å3_per_atom": 27.2, "magnetic_order": "none", "dimensions_of_bonding": 3, "is_polar": false, "nearest_neighbours_Å": {"Ga–Se": 2.47, "In–Se": 2.65}, "neighbours": {"In": "4 Se at 2.65 Å [InSe₄ tetrahedron]", "Ga": "4 Se at 2.47 Å [GaSe₄ tetrahedron, angles 104 to 117°]", "Se": "2 Ga at 2.47 Å and 1 In at 2.65 Å"}, "shortest_distances_of_other_pairs_Å": {"Ga–Ga": 3.99}, "lowest_mixture_of_other_formulas": [{"formula": "InGaSe3", "space_group": "P6_1", "share_of_atoms": 0.714, "formation_energy_eV_per_atom": -0.694, "structure_is_from": "the Materials Project"}, {"formula": "GaSe", "space_group": "R3m", "share_of_atoms": 0.286, "formation_energy_eV_per_atom": -0.676, "structure_is_from": "the Materials Project"}], "energy_above_that_mixture_meV_per_atom": 139}, "structure": {"cell": {"a": 5.643, "c": 5.98}, "sites": [["In", "1a", 0, 0, 0], ["Ga", "2f", 0.5, 0, 0.5], ["Se", "4n", 0.2712, 0.2712, 0.2568]], "relaxed_in": "r²SCAN+rVV10", "before_relaxation": {"source": "a calculated one from the Alexandria database", "space_group": "P-42m", "cell": {"a": 5.714, "c": 6.162}, "sites": [["In", "1a", 0, 0, 0], ["Ga", "2f", 0.5, 0, 0.5], ["Se", "4n", 0.2708, 0.2708, 0.2599]]}}, "notes_on_the_results": {"notes": ["In a separate calculation of its elastic constants at 0 K, a strain lowered the structure's energy, so it came out mechanically unstable. These values are for it undistorted.", "Through its 4 Se, In shares corners with 8 Ga. Through its 4 Se, Ga shares corners with 4 In and 4 Ga (Ga–Se–Ga 107°).", "No moments survive from a start with parallel spins."], "on_the_method": {"known_error": "On compounds with a large volume per atom in our tests, it missed measured formation enthalpies by 0.06 eV per atom and volumes by 1.7% on average. Its competing phases and elements may have used any of our builds. Put on one zero, their energies agreed within 0.13 meV per atom in nine of ten, but about one magnetic run in fifty ended in another state."}}, "run_times": {"relaxation_and_ground_state": ["The learned potential PET-MAD, first guess at the structure, which DFT may not use (7 atoms): 16 s on 4 vCPUs (AMD EPYC).", "r²SCAN+rVV10 single point, 4 runs (7 atoms): from 9 s (48 k-points, spin-polarised) to 19 s (490 k-points) on 4 vCPUs (Intel Xeon), summing to 53 s.", "r²SCAN+rVV10 relaxation (7 atoms, 200 k-points, 8 steps): 12 s on 16 vCPUs (AMD EPYC).", "r²SCAN+rVV10 single point with band energies (7 atoms, 250 k-points, bands at 138 k-points): 6 s on 16 vCPUs (AMD EPYC).", "Together these used 9.4 vCPU-minutes."]}}